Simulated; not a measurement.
{"material": "amorphous Hf₀.₉Be₀.₁O₁.₉ on GaN", "family": "amorphous insulators on GaN and silicon carbide", "design": {"channel": "GaN", "host": "Hf", "guest": "Be", "share": 0.1, "nitrogen": 0}, "what": "one periodic stack of amorphous Hf₀.₉Be₀.₁O₁.₉ and GaN(0001), with two interfaces", "formula": "Be4Ga120Hf33H18N120O79", "method": "Quenched from the melt with the learned potential PET-MAD, and partly relaxed in r²SCAN with the channel's inner planes held. The barriers use this stack's line-up, HSE06 edges for the channel, and dielectric-dependent PBE0 edges for the vibrating glass. The channel is two mirrored halves, whose backs are capped with hydrogen and face each other across a gap.", "check_against_measurements": {"summary": "Barriers for holes were compared with 18 photoemission values from three groups, mostly of simple oxides on GaN. A change of insulator within one group's values was 0.63 eV off, against 1.03 eV for predicting no change, but among the metal oxides alone it was hardly better than predicting no change. Barriers for electrons failed the same check (1.6 eV off, no better than no change), and oxynitrides, the interface's own dipole and the other properties are unchecked.", "properties": {"barrier for holes": {"bar": "missed, with an error in a change of 0.63 eV, where 0.5 was allowed and predicting no change gives 1.03", "least_change_taken_as_resolved": "0.65 eV"}}, "failed": {"barrier for electrons": "an error in a change of 1.63 eV, against a bar of 0.50 and 1.60 for predicting no change"}}, "known_limit": "Against 12 measured cases on GaN and SiC, ten of this method's conduction edges were within about 0.8 eV, as often high as low. MgO's was about 3 eV too low, and that of an oxide of Al and Ti 1.5 eV too high. So a change in the barrier for electrons between insulators was no better than predicting none.", "caveats": ["By our own rule, a cell is partly crystallised if its cations' strongest Bragg peak is over half a perfect crystal's. Glassy ones have 0.15 to 0.4 of it, and some lie between.", "The hybrid's gaps of these glasses can miss those of real films by about 2 eV either way. Silica's is 9.9 eV against a measured 8.9 (Afanas'ev and Stesmans, 2000), and MgO's barriers on GaN are 2.3 eV for holes and 0.1 for electrons, against a measured 1.2 and 2.8 (Supardan and colleagues, 2019)."], "against_photoemission": "This very pair wasn't compared. In the check's HfO₂ on GaN, the barrier for holes is 0.31 eV above the median of 2 series of measurements (whose values span 1.3 eV). This design may miss by another amount.", "quench_ps": 14.1, "partly_crystallised": false, "strongest_bragg_peak_of_the_cations": 0.226, "barriers_ev": {"electrons": 1.883, "holes": 1.052}, "r2scan_gap_at_one_k_point_ev": 2.293, "largest_force_left_ev_angstrom": 0.06, "structure_from_learned_potential": {"lattice_angstrom": [[9.567, 5.524, 0.0], [-9.567, 5.524, 0.0], [0.0, 0.0, 44.123]], "sites_fractional": [["Ga", 0.0049, 0.4959, 0.6348], ["Ga", 0.1727, 0.831, 0.6342], ["Ga", 1.0, 0.9966, 0.6367], ["Ga", 0.1677, 0.3285, 0.6354], ["Ga", 0.3346, 0.6632, 0.6367], ["Ga", 0.332, 0.161, 0.6355], ["Ga", 0.498, 0.4948, 0.6344], ["Ga", 0.6686, 0.8275, 0.6382], ["Ga", 0.506, 0.0013, 0.6347], ["Ga", 0.6712, 0.3328, 0.637], ["Ga", 0.8306, 0.6609, 0.6348], ["Ga", 0.8383, 0.1643, 0.6367], ["N", 0.1689, 0.6634, 0.6208], ["N", 0.3388, 0.9996, 0.6204], ["N", 0.1654, 0.1614, 0.6209], ["N", 0.332, 0.4971, 0.621], ["N", 0.5041, 0.8316, 0.6223], ["N", 0.5018, 0.328, 0.6218], ["N", 0.6655, 0.6626, 0.6208], ["N", 0.8334, 0.996, 0.6224], ["N", 0.6728, 0.1667, 0.6217], ["N", 0.8373, 0.4971, 0.621], ["N", 0.0012, 0.8294, 0.6223], ["N", 0.0014, 0.3285, 0.6211], ["Ga", 0.1671, 0.6661, 0.5768], ["Ga", 0.3344, 0.0005, 0.5765], ["Ga", 0.1662, 0.1658, 0.5769], ["Ga", 0.3328, 0.4999, 0.577], ["Ga", 0.5009, 0.8329, 0.5777], ["Ga", 0.5006, 0.3324, 0.5773], ["Ga", 0.6664, 0.6668, 0.5769], ["Ga", 0.833, 0.9993, 0.5778], ["Ga", 0.6679, 0.1672, 0.5773], ["Ga", 0.8337, 0.4994, 0.577], ["Ga", 0.0001, 0.8331, 0.5774], ["Ga", 0.9999, 0.3323, 0.5769], ["N", 0.0, 0.5, 0.5625], ["N", 0.1667, 0.8333, 0.5625], ["N", 0.0, 0.0, 0.5625], ["N", 0.1667, 0.3333, 0.5625], ["N", 0.3333, 0.6667, 0.5625], ["N", 0.3333, 0.1667, 0.5625], ["N", 0.5, 0.5, 0.5625], ["N", 0.6667, 0.8333, 0.5625], ["N", 0.5, 0.0, 0.5625], ["N", 0.6667, 0.3333, 0.5625], ["N", 0.8333, 0.6667, 0.5625], ["N", 0.8333, 0.1667, 0.5625], ["Ga", 0.0, 0.5, 0.5182], ["Ga", 0.1667, 0.8333, 0.5182], ["Ga", 0.0, 0.0, 0.5182], ["Ga", 0.1667, 0.3333, 0.5182], ["Ga", 0.3333, 0.6667, 0.5182], ["Ga", 0.3333, 0.1667, 0.5182], ["Ga", 0.5, 0.5, 0.5182], ["Ga", 0.6667, 0.8333, 0.5182], ["Ga", 0.5, 0.0, 0.5182], ["Ga", 0.6667, 0.3333, 0.5182], ["Ga", 0.8333, 0.6667, 0.5182], ["Ga", 0.8333, 0.1667, 0.5182], ["N", 0.1667, 0.6667, 0.5037], ["N", 0.3333, 1.0, 0.5037], ["N", 0.1667, 0.1667, 0.5037], ["N", 0.3333, 0.5, 0.5037], ["N", 0.5, 0.8333, 0.5037], ["N", 0.5, 0.3333, 0.5037], ["N", 0.6667, 0.6667, 0.5037], ["N", 0.8333, 1.0, 0.5037], ["N", 0.6667, 0.1667, 0.5037], ["N", 0.8333, 0.5, 0.5037], ["N", 0.0, 0.8333, 0.5037], ["N", 1.0, 0.3333, 0.5037], ["Ga", 0.1667, 0.6667, 0.4593], ["Ga", 0.3333, 1.0, 0.4593], ["Ga", 0.1667, 0.1667, 0.4593], ["Ga", 0.3333, 0.5, 0.4593], ["Ga", 0.5, 0.8333, 0.4593], ["Ga", 0.5, 0.3333, 0.4593], ["Ga", 0.6667, 0.6667, 0.4593], ["Ga", 0.8333, 1.0, 0.4593], ["Ga", 0.6667, 0.1667, 0.4593], ["Ga", 0.8333, 0.5, 0.4593], ["Ga", 0.0, 0.8333, 0.4593], ["Ga", 1.0, 0.3333, 0.4593], ["N", 0.0, 0.5, 0.4448], ["N", 0.1667, 0.8333, 0.4448], ["N", 0.0, 0.0, 0.4448], ["N", 0.1667, 0.3333, 0.4448], ["N", 0.3333, 0.6667, 0.4448], ["N", 0.3333, 0.1667, 0.4448], ["N", 0.5, 0.5, 0.4448], ["N", 0.6667, 0.8333, 0.4448], ["N", 0.5, 0.0, 0.4448], ["N", 0.6667, 0.3333, 0.4448], ["N", 0.8333, 0.6667, 0.4448], ["N", 0.8333, 0.1667, 0.4448], ["Ga", 0.0, 0.5, 0.4004], ["Ga", 0.1667, 0.8333, 0.4004], ["Ga", 0.0, 0.0, 0.4004], ["Ga", 0.1667, 0.3333, 0.4004], ["Ga", 0.3333, 0.6667, 0.4004], ["Ga", 0.3333, 0.1667, 0.4004], ["Ga", 0.5, 0.5, 0.4004], ["Ga", 0.6667, 0.8333, 0.4004], ["Ga", 0.5, 0.0, 0.4004], ["Ga", 0.6667, 0.3333, 0.4004], ["Ga", 0.8333, 0.6667, 0.4004], ["Ga", 0.8333, 0.1667, 0.4004], ["N", 0.1667, 0.6667, 0.3859], ["N", 0.3333, 1.0, 0.3859], ["N", 0.1667, 0.1667, 0.3859], ["N", 0.3333, 0.5, 0.3859], ["N", 0.5, 0.8333, 0.3859], ["N", 0.5, 0.3333, 0.3859], ["N", 0.6667, 0.6667, 0.3859], ["N", 0.8333, 1.0, 0.3859], ["N", 0.6667, 0.1667, 0.3859], ["N", 0.8333, 0.5, 0.3859], ["N", 0.0, 0.8333, 0.3859], ["N", 1.0, 0.3333, 0.3859], ["H", 0.3333, 1.0, 0.3628], ["H", 0.1667, 0.1667, 0.3628], ["H", 0.3333, 0.5, 0.3628], ["H", 0.5, 0.8333, 0.3628], ["H", 0.6667, 0.6667, 0.3628], ["H", 0.6667, 0.1667, 0.3628], ["H", 0.8333, 0.5, 0.3628], ["H", 0.0, 0.8333, 0.3628], ["H", 1.0, 0.3333, 0.3628], ["Ga", 0.9956, 0.4974, 0.0001], ["Ga", 0.166, 0.8351, 0.0037], ["Ga", 0.9999, 0.9981, 0.9982], ["Ga", 0.164, 0.3355, 0.0001], ["Ga", 0.3288, 0.6722, 0.9993], ["Ga", 0.3322, 0.1683, 0.0019], ["Ga", 0.4969, 0.5039, 0.0021], ["Ga", 0.6674, 0.8325, 0.0012], ["Ga", 0.5008, 0.005, 0.9974], ["Ga", 0.6656, 0.3356, 0.0019], ["Ga", 0.8332, 0.6669, 0.0003], ["Ga", 0.8352, 0.1622, 0.0002], ["N", 0.1616, 0.6642, 0.0148], ["N", 0.337, 0.0042, 0.0154], ["N", 0.1632, 0.1675, 0.0136], ["N", 0.3293, 0.5049, 0.0145], ["N", 0.4987, 0.8364, 0.0129], ["N", 0.4973, 0.3355, 0.0153], ["N", 0.6657, 0.665, 0.0153], ["N", 0.836, 0.9986, 0.0153], ["N", 0.6688, 0.1675, 0.0133], ["N", 0.8325, 0.4997, 0.0156], ["N", 0.9984, 0.8354, 0.015], ["N", 0.9974, 0.3324, 0.0148], ["Ga", 0.1659, 0.6654, 0.0591], ["Ga", 0.3351, 0.0011, 0.0593], ["Ga", 0.1654, 0.1663, 0.0585], ["Ga", 0.3325, 0.5008, 0.0589], ["Ga", 0.4997, 0.834, 0.0581], ["Ga", 0.4998, 0.3336, 0.0594], ["Ga", 0.6671, 0.6665, 0.0592], ["Ga", 0.8345, 0.0, 0.059], ["Ga", 0.6671, 0.1662, 0.0583], ["Ga", 0.8338, 0.5003, 0.0592], ["Ga", 0.9992, 0.8339, 0.0591], ["Ga", 0.9995, 0.3332, 0.0588], ["N", 0.0, 0.5, 0.0734], ["N", 0.1667, 0.8333, 0.0734], ["N", 0.0, 0.0, 0.0734], ["N", 0.1667, 0.3333, 0.0734], ["N", 0.3333, 0.6667, 0.0734], ["N", 0.3333, 0.1667, 0.0734], ["N", 0.5, 0.5, 0.0734], ["N", 0.6667, 0.8333, 0.0734], ["N", 0.5, 0.0, 0.0734], ["N", 0.6667, 0.3333, 0.0734], ["N", 0.8333, 0.6667, 0.0734], ["N", 0.8333, 0.1667, 0.0734], ["Ga", 0.0, 0.5, 0.1177], ["Ga", 0.1667, 0.8333, 0.1177], ["Ga", 0.0, 0.0, 0.1177], ["Ga", 0.1667, 0.3333, 0.1177], ["Ga", 0.3333, 0.6667, 0.1177], ["Ga", 0.3333, 0.1667, 0.1177], ["Ga", 0.5, 0.5, 0.1177], ["Ga", 0.6667, 0.8333, 0.1177], ["Ga", 0.5, 0.0, 0.1177], ["Ga", 0.6667, 0.3333, 0.1177], ["Ga", 0.8333, 0.6667, 0.1177], ["Ga", 0.8333, 0.1667, 0.1177], ["N", 0.1667, 0.6667, 0.1322], ["N", 0.3333, 1.0, 0.1322], ["N", 0.1667, 0.1667, 0.1322], ["N", 0.3333, 0.5, 0.1322], ["N", 0.5, 0.8333, 0.1322], ["N", 0.5, 0.3333, 0.1322], ["N", 0.6667, 0.6667, 0.1322], ["N", 0.8333, 1.0, 0.1322], ["N", 0.6667, 0.1667, 0.1322], ["N", 0.8333, 0.5, 0.1322], ["N", 0.0, 0.8333, 0.1322], ["N", 1.0, 0.3333, 0.1322], ["Ga", 0.1667, 0.6667, 0.1766], ["Ga", 0.3333, 1.0, 0.1766], ["Ga", 0.1667, 0.1667, 0.1766], ["Ga", 0.3333, 0.5, 0.1766], ["Ga", 0.5, 0.8333, 0.1766], ["Ga", 0.5, 0.3333, 0.1766], ["Ga", 0.6667, 0.6667, 0.1766], ["Ga", 0.8333, 1.0, 0.1766], ["Ga", 0.6667, 0.1667, 0.1766], ["Ga", 0.8333, 0.5, 0.1766], ["Ga", 0.0, 0.8333, 0.1766], ["Ga", 1.0, 0.3333, 0.1766], ["N", 0.0, 0.5, 0.1911], ["N", 0.1667, 0.8333, 0.1911], ["N", 0.0, 0.0, 0.1911], ["N", 0.1667, 0.3333, 0.1911], ["N", 0.3333, 0.6667, 0.1911], ["N", 0.3333, 0.1667, 0.1911], ["N", 0.5, 0.5, 0.1911], ["N", 0.6667, 0.8333, 0.1911], ["N", 0.5, 0.0, 0.1911], ["N", 0.6667, 0.3333, 0.1911], ["N", 0.8333, 0.6667, 0.1911], ["N", 0.8333, 0.1667, 0.1911], ["Ga", 0.0, 0.5, 0.2354], ["Ga", 0.1667, 0.8333, 0.2354], ["Ga", 0.0, 0.0, 0.2354], ["Ga", 0.1667, 0.3333, 0.2354], ["Ga", 0.3333, 0.6667, 0.2354], ["Ga", 0.3333, 0.1667, 0.2354], ["Ga", 0.5, 0.5, 0.2354], ["Ga", 0.6667, 0.8333, 0.2354], ["Ga", 0.5, 0.0, 0.2354], ["Ga", 0.6667, 0.3333, 0.2354], ["Ga", 0.8333, 0.6667, 0.2354], ["Ga", 0.8333, 0.1667, 0.2354], ["N", 0.1667, 0.6667, 0.25], ["N", 0.3333, 1.0, 0.25], ["N", 0.1667, 0.1667, 0.25], ["N", 0.3333, 0.5, 0.25], ["N", 0.5, 0.8333, 0.25], ["N", 0.5, 0.3333, 0.25], ["N", 0.6667, 0.6667, 0.25], ["N", 0.8333, 1.0, 0.25], ["N", 0.6667, 0.1667, 0.25], ["N", 0.8333, 0.5, 0.25], ["N", 0.0, 0.8333, 0.25], ["N", 1.0, 0.3333, 0.25], ["H", 0.3333, 1.0, 0.2731], ["H", 0.1667, 0.1667, 0.2731], ["H", 0.3333, 0.5, 0.2731], ["H", 0.5, 0.8333, 0.2731], ["H", 0.6667, 0.6667, 0.2731], ["H", 0.6667, 0.1667, 0.2731], ["H", 0.8333, 0.5, 0.2731], ["H", 0.0, 0.8333, 0.2731], ["H", 1.0, 0.3333, 0.2731], ["O", 0.9657, 0.7922, 0.8535], ["Hf", 0.5934, 0.1067, 0.9171], ["Hf", 0.0458, 0.3487, 0.7089], ["Hf", 0.4963, 0.3557, 0.9354], ["Hf", 0.149, 0.9676, 0.7041], ["O", 0.037, 0.3255, 0.788], ["O", 0.7582, 0.8083, 0.8978], ["O", 0.5886, 0.1599, 0.7445], ["O", 0.4912, 0.6223, 0.7293], ["O", 0.5607, 0.8119, 0.7925], ["O", 0.1582, 0.3601, 0.9583], ["O", 0.9514, 0.0335, 0.836], ["O", 0.765, 0.551, 0.7361], ["O", 0.7856, 0.2883, 0.9179], ["O", 0.8693, 0.1427, 0.9592], ["Hf", 0.3285, 0.5755, 0.7526], ["O", 0.514, 0.3841, 0.7268], ["O", 0.9588, 0.1697, 0.7336], ["Hf", 0.1132, 0.7555, 0.8737], ["O", 0.4969, 0.9731, 0.8785], ["O", 0.6086, 0.1263, 0.807], ["O", 0.188, 0.0712, 0.8933], ["O", 0.5534, 0.362, 0.7945], ["Hf", 0.1987, 0.0068, 0.9346], ["Hf", 0.634, 0.618, 0.7052], ["O", 0.2982, 0.146, 0.6767], ["O", 0.3969, 0.8971, 0.7982], ["O", 0.2402, 0.6346, 0.7904], ["O", 0.6982, 0.3282, 0.6783], ["Hf", 0.3223, 0.5203, 0.9337], ["Hf", 0.3313, 0.3128, 0.7045], ["O", 0.6531, 0.712, 0.8455], ["O", 0.4656, 0.4972, 0.9601], ["Be", 0.9686, 0.1653, 0.7708], ["O", 0.9707, 0.4669, 0.9577], ["O", 0.1122, 0.528, 0.738], ["Hf", 0.5553, 0.5307, 0.8144], ["O", 0.4197, 0.6481, 0.8975], ["Hf", 0.8281, 0.9582, 0.9316], ["O", 0.009, 0.9512, 0.7389], ["Hf", 0.6934, 0.3227, 0.8264], ["O", 0.2368, 0.171, 0.8334], ["Hf", 0.446, 0.0114, 0.8383], ["O", 0.4642, 0.1927, 0.9075], ["O", 0.8547, 0.6533, 0.9601], ["Hf", 0.8919, 0.7489, 0.7575], ["Hf", 0.346, 0.2374, 0.8729], ["O", 0.5238, 0.0159, 0.6781], ["Hf", 0.6924, 0.1726, 0.704], ["O", 0.3689, 0.4778, 0.7887], ["Hf", 0.8275, 0.5031, 0.9341], ["O", 0.6903, 0.8112, 0.6794], ["O", 0.3765, 0.4336, 0.8462], ["Hf", 0.7762, 0.6562, 0.8754], ["O", 0.4801, 0.48, 0.6756], ["O", 0.6995, 0.6658, 0.7875], ["O", 0.1924, 0.8524, 0.963], ["O", 0.3843, 0.7871, 0.7432], ["Be", 0.4035, 0.7546, 0.8083], ["O", 0.7103, 0.9793, 0.8464], ["O", 0.1523, 0.4585, 0.9054], ["O", 0.1348, 0.6092, 0.8559], ["Hf", 0.6379, 0.3571, 0.7553], ["Hf", 0.0202, 0.4936, 0.7785], ["O", 0.7047, 0.8356, 0.9615], ["Hf", 0.7593, 0.8736, 0.8114], ["O", 0.763, 0.7887, 0.7318], ["O", 0.0143, 0.4856, 0.6772], ["O", 0.7957, 0.6162, 0.6759], ["O", 0.1634, 0.3184, 0.6772], ["Hf", 0.8961, 0.5443, 0.7018], ["O", 0.6616, 0.4988, 0.9091], ["Hf", 0.6071, 0.9969, 0.771], ["O", 0.4114, 0.7315, 0.8434], ["Hf", 0.0905, 0.9692, 0.8232], ["O", 0.9426, 0.1528, 0.9009], ["O", 0.0988, 0.1436, 0.7828], ["O", 0.2106, 0.8547, 0.6753], ["O", 0.5084, 0.0282, 0.9559], ["Hf", 0.2633, 0.5374, 0.8646], ["Be", 0.2527, 0.7815, 0.9426], ["O", 0.3071, 0.68, 0.9558], ["O", 0.0212, 0.9883, 0.9537], ["O", 0.282, 0.9293, 0.7294], ["Hf", 0.9056, 0.1665, 0.8573], ["O", 0.0299, 0.6855, 0.7785], ["Hf", 0.369, 0.8471, 0.6996], ["O", 0.0119, 0.7357, 0.7191], ["O", 0.3361, 0.6823, 0.6778], ["O", 0.6895, 0.4965, 0.844], ["O", 0.3305, 0.1759, 0.9592], ["O", 0.493, 0.2068, 0.8487], ["Hf", 0.8458, 0.9735, 0.7109], ["O", 0.8117, 0.4073, 0.7879], ["O", 0.2272, 0.8383, 0.9114], ["O", 0.9267, 0.8655, 0.7953], ["Hf", 0.9794, 0.3113, 0.9314], ["O", 0.8495, 0.3578, 0.7261], ["O", 0.1065, 0.3368, 0.8471], ["Hf", 0.2023, 0.312, 0.8102], ["O", 0.9295, 0.6262, 0.8974], ["O", 0.2414, 0.1447, 0.7316], ["Be", 0.1457, 0.0658, 0.7601], ["O", 0.356, 0.3699, 0.9073], ["O", 0.8501, 0.1613, 0.6803], ["Hf", 0.2354, 0.8242, 0.7688], ["O", 0.8176, 0.2839, 0.8507], ["O", 0.1949, 0.9749, 0.7831], ["O", 0.2304, 0.3902, 0.7304], ["O", 0.9924, 0.982, 0.6791], ["O", 0.6527, 0.358, 0.9603], ["O", 0.8037, 0.045, 0.7831], ["Hf", 0.5834, 0.8297, 0.8762], ["O", 0.6759, 0.9955, 0.727], ["O", 0.2361, 0.9192, 0.8441], ["O", 0.6676, 0.9719, 0.9122]]}, "structure_after_r2scan": {"lattice_angstrom": [[9.567, 5.524, 0.0], [-9.567, 5.524, 0.0], [0.0, 0.0, 44.123]], "sites_fractional": [["Ga", 0.0011, 0.4972, 0.6353], ["Ga", 0.1691, 0.8326, 0.6343], ["Ga", 0.9983, 0.9976, 0.6368], ["Ga", 0.1653, 0.3291, 0.6354], ["Ga", 0.3321, 0.6634, 0.636], ["Ga", 0.3319, 0.1648, 0.6357], ["Ga", 0.4979, 0.4974, 0.6341], ["Ga", 0.6685, 0.8285, 0.6382], ["Ga", 0.5046, 0.0002, 0.6342], ["Ga", 0.6635, 0.3285, 0.6354], ["Ga", 0.8315, 0.6601, 0.6367], ["Ga", 0.8357, 0.1655, 0.6365], ["N", 0.1657, 0.6646, 0.6208], ["N", 0.3369, 0.001, 0.6209], ["N", 0.1639, 0.1622, 0.621], ["N", 0.3304, 0.4974, 0.6209], ["N", 0.5029, 0.8304, 0.6219], ["N", 0.4978, 0.3301, 0.6208], ["N", 0.6679, 0.6637, 0.6214], ["N", 0.8326, 0.9978, 0.6224], ["N", 0.6708, 0.1646, 0.6206], ["N", 0.833, 0.4957, 0.6215], ["N", 0.9984, 0.8299, 0.6224], ["N", 0.9997, 0.3306, 0.6213], ["Ga", 0.1666, 0.6663, 0.5769], ["Ga", 0.3342, 0.0008, 0.5768], ["Ga", 0.1661, 0.166, 0.5771], ["Ga", 0.3326, 0.4998, 0.577], ["Ga", 0.5009, 0.8327, 0.5776], ["Ga", 0.4996, 0.3327, 0.5769], ["Ga", 0.6673, 0.6669, 0.5773], ["Ga", 0.833, 0.9997, 0.5778], ["Ga", 0.6677, 0.1666, 0.5769], ["Ga", 0.8333, 0.4997, 0.5773], ["Ga", 0.9993, 0.8329, 0.5776], ["Ga", 0.9997, 0.3328, 0.5771], ["N", 0.0, 0.5, 0.5625], ["N", 0.1667, 0.8333, 0.5625], ["N", 0.0, 0.0, 0.5625], ["N", 0.1667, 0.3333, 0.5625], ["N", 0.3333, 0.6667, 0.5625], ["N", 0.3333, 0.1667, 0.5625], ["N", 0.5, 0.5, 0.5625], ["N", 0.6667, 0.8333, 0.5625], ["N", 0.5, 0.0, 0.5625], ["N", 0.6667, 0.3333, 0.5625], ["N", 0.8333, 0.6667, 0.5625], ["N", 0.8333, 0.1667, 0.5625], ["Ga", 0.0, 0.5, 0.5182], ["Ga", 0.1667, 0.8333, 0.5182], ["Ga", 0.0, 0.0, 0.5182], ["Ga", 0.1667, 0.3333, 0.5182], ["Ga", 0.3333, 0.6667, 0.5182], ["Ga", 0.3333, 0.1667, 0.5182], ["Ga", 0.5, 0.5, 0.5182], ["Ga", 0.6667, 0.8333, 0.5182], ["Ga", 0.5, 0.0, 0.5182], ["Ga", 0.6667, 0.3333, 0.5182], ["Ga", 0.8333, 0.6667, 0.5182], ["Ga", 0.8333, 0.1667, 0.5182], ["N", 0.1667, 0.6667, 0.5037], ["N", 0.3333, 1.0, 0.5037], ["N", 0.1667, 0.1667, 0.5037], ["N", 0.3333, 0.5, 0.5037], ["N", 0.5, 0.8333, 0.5037], ["N", 0.5, 0.3333, 0.5037], ["N", 0.6667, 0.6667, 0.5037], ["N", 0.8333, 1.0, 0.5037], ["N", 0.6667, 0.1667, 0.5037], ["N", 0.8333, 0.5, 0.5037], ["N", 0.0, 0.8333, 0.5037], ["N", 1.0, 0.3333, 0.5037], ["Ga", 0.1667, 0.6667, 0.4593], ["Ga", 0.3333, 1.0, 0.4593], ["Ga", 0.1667, 0.1667, 0.4593], ["Ga", 0.3333, 0.5, 0.4593], ["Ga", 0.5, 0.8333, 0.4593], ["Ga", 0.5, 0.3333, 0.4593], ["Ga", 0.6667, 0.6667, 0.4593], ["Ga", 0.8333, 1.0, 0.4593], ["Ga", 0.6667, 0.1667, 0.4593], ["Ga", 0.8333, 0.5, 0.4593], ["Ga", 0.0, 0.8333, 0.4593], ["Ga", 1.0, 0.3333, 0.4593], ["N", 0.0, 0.5, 0.4448], ["N", 0.1667, 0.8333, 0.4448], ["N", 0.0, 0.0, 0.4448], ["N", 0.1667, 0.3333, 0.4448], ["N", 0.3333, 0.6667, 0.4448], ["N", 0.3333, 0.1667, 0.4448], ["N", 0.5, 0.5, 0.4448], ["N", 0.6667, 0.8333, 0.4448], ["N", 0.5, 0.0, 0.4448], ["N", 0.6667, 0.3333, 0.4448], ["N", 0.8333, 0.6667, 0.4448], ["N", 0.8333, 0.1667, 0.4448], ["Ga", 0.0, 0.5, 0.4004], ["Ga", 0.1667, 0.8333, 0.4004], ["Ga", 0.0, 0.0, 0.4004], ["Ga", 0.1667, 0.3333, 0.4004], ["Ga", 0.3333, 0.6667, 0.4004], ["Ga", 0.3333, 0.1667, 0.4004], ["Ga", 0.5, 0.5, 0.4004], ["Ga", 0.6667, 0.8333, 0.4004], ["Ga", 0.5, 0.0, 0.4004], ["Ga", 0.6667, 0.3333, 0.4004], ["Ga", 0.8333, 0.6667, 0.4004], ["Ga", 0.8333, 0.1667, 0.4004], ["N", 0.1667, 0.6667, 0.3859], ["N", 0.3333, 1.0, 0.3859], ["N", 0.1667, 0.1667, 0.3859], ["N", 0.3333, 0.5, 0.3859], ["N", 0.5, 0.8333, 0.3859], ["N", 0.5, 0.3333, 0.3859], ["N", 0.6667, 0.6667, 0.3859], ["N", 0.8333, 1.0, 0.3859], ["N", 0.6667, 0.1667, 0.3859], ["N", 0.8333, 0.5, 0.3859], ["N", 0.0, 0.8333, 0.3859], ["N", 1.0, 0.3333, 0.3859], ["H", 0.3333, 1.0, 0.3628], ["H", 0.1667, 0.1667, 0.3628], ["H", 0.3333, 0.5, 0.3628], ["H", 0.5, 0.8333, 0.3628], ["H", 0.6667, 0.6667, 0.3628], ["H", 0.6667, 0.1667, 0.3628], ["H", 0.8333, 0.5, 0.3628], ["H", 0.0, 0.8333, 0.3628], ["H", 1.0, 0.3333, 0.3628], ["Ga", 0.9966, 0.4994, 0.9996], ["Ga", 0.1669, 0.8354, 0.0042], ["Ga", 0.002, 0.0, 0.9981], ["Ga", 0.1656, 0.3376, 0.9992], ["Ga", 0.3305, 0.6725, 0.9988], ["Ga", 0.3339, 0.1711, 0.0021], ["Ga", 0.4974, 0.5049, 0.001], ["Ga", 0.6699, 0.8352, 0.0006], ["Ga", 0.5013, 0.0061, 0.9977], ["Ga", 0.6668, 0.3375, 0.0009], ["Ga", 0.8342, 0.6685, 0.0002], ["Ga", 0.8373, 0.1644, 0.0], ["N", 0.1636, 0.6649, 0.0148], ["N", 0.3376, 0.0058, 0.0156], ["N", 0.1645, 0.17, 0.0138], ["N", 0.331, 0.5058, 0.0141], ["N", 0.5003, 0.8373, 0.0128], ["N", 0.4998, 0.3384, 0.0151], ["N", 0.666, 0.6662, 0.0148], ["N", 0.8382, 0.0009, 0.0152], ["N", 0.6704, 0.1698, 0.0132], ["N", 0.8335, 0.501, 0.0153], ["N", 0.9995, 0.8364, 0.0151], ["N", 0.9995, 0.3349, 0.0145], ["Ga", 0.1661, 0.6652, 0.059], ["Ga", 0.3352, 0.0014, 0.0593], ["Ga", 0.1653, 0.1668, 0.0584], ["Ga", 0.3326, 0.5008, 0.0586], ["Ga", 0.4999, 0.8341, 0.0579], ["Ga", 0.5003, 0.3343, 0.0592], ["Ga", 0.6668, 0.6665, 0.0588], ["Ga", 0.8347, 0.0003, 0.0589], ["Ga", 0.6673, 0.1668, 0.0581], ["Ga", 0.8338, 0.5003, 0.059], ["Ga", 0.999, 0.8341, 0.0591], ["Ga", 0.9999, 0.3336, 0.0585], ["N", 0.0, 0.5, 0.0734], ["N", 0.1667, 0.8333, 0.0734], ["N", 0.0, 0.0, 0.0734], ["N", 0.1667, 0.3333, 0.0734], ["N", 0.3333, 0.6667, 0.0734], ["N", 0.3333, 0.1667, 0.0734], ["N", 0.5, 0.5, 0.0734], ["N", 0.6667, 0.8333, 0.0734], ["N", 0.5, 0.0, 0.0734], ["N", 0.6667, 0.3333, 0.0734], ["N", 0.8333, 0.6667, 0.0734], ["N", 0.8333, 0.1667, 0.0734], ["Ga", 0.0, 0.5, 0.1177], ["Ga", 0.1667, 0.8333, 0.1177], ["Ga", 0.0, 0.0, 0.1177], ["Ga", 0.1667, 0.3333, 0.1177], ["Ga", 0.3333, 0.6667, 0.1177], ["Ga", 0.3333, 0.1667, 0.1177], ["Ga", 0.5, 0.5, 0.1177], ["Ga", 0.6667, 0.8333, 0.1177], ["Ga", 0.5, 0.0, 0.1177], ["Ga", 0.6667, 0.3333, 0.1177], ["Ga", 0.8333, 0.6667, 0.1177], ["Ga", 0.8333, 0.1667, 0.1177], ["N", 0.1667, 0.6667, 0.1322], ["N", 0.3333, 1.0, 0.1322], ["N", 0.1667, 0.1667, 0.1322], ["N", 0.3333, 0.5, 0.1322], ["N", 0.5, 0.8333, 0.1322], ["N", 0.5, 0.3333, 0.1322], ["N", 0.6667, 0.6667, 0.1322], ["N", 0.8333, 1.0, 0.1322], ["N", 0.6667, 0.1667, 0.1322], ["N", 0.8333, 0.5, 0.1322], ["N", 0.0, 0.8333, 0.1322], ["N", 1.0, 0.3333, 0.1322], ["Ga", 0.1667, 0.6667, 0.1766], ["Ga", 0.3333, 1.0, 0.1766], ["Ga", 0.1667, 0.1667, 0.1766], ["Ga", 0.3333, 0.5, 0.1766], ["Ga", 0.5, 0.8333, 0.1766], ["Ga", 0.5, 0.3333, 0.1766], ["Ga", 0.6667, 0.6667, 0.1766], ["Ga", 0.8333, 1.0, 0.1766], ["Ga", 0.6667, 0.1667, 0.1766], ["Ga", 0.8333, 0.5, 0.1766], ["Ga", 0.0, 0.8333, 0.1766], ["Ga", 1.0, 0.3333, 0.1766], ["N", 0.0, 0.5, 0.1911], ["N", 0.1667, 0.8333, 0.1911], ["N", 0.0, 0.0, 0.1911], ["N", 0.1667, 0.3333, 0.1911], ["N", 0.3333, 0.6667, 0.1911], ["N", 0.3333, 0.1667, 0.1911], ["N", 0.5, 0.5, 0.1911], ["N", 0.6667, 0.8333, 0.1911], ["N", 0.5, 0.0, 0.1911], ["N", 0.6667, 0.3333, 0.1911], ["N", 0.8333, 0.6667, 0.1911], ["N", 0.8333, 0.1667, 0.1911], ["Ga", 0.0, 0.5, 0.2354], ["Ga", 0.1667, 0.8333, 0.2354], ["Ga", 0.0, 0.0, 0.2354], ["Ga", 0.1667, 0.3333, 0.2354], ["Ga", 0.3333, 0.6667, 0.2354], ["Ga", 0.3333, 0.1667, 0.2354], ["Ga", 0.5, 0.5, 0.2354], ["Ga", 0.6667, 0.8333, 0.2354], ["Ga", 0.5, 0.0, 0.2354], ["Ga", 0.6667, 0.3333, 0.2354], ["Ga", 0.8333, 0.6667, 0.2354], ["Ga", 0.8333, 0.1667, 0.2354], ["N", 0.1667, 0.6667, 0.25], ["N", 0.3333, 1.0, 0.25], ["N", 0.1667, 0.1667, 0.25], ["N", 0.3333, 0.5, 0.25], ["N", 0.5, 0.8333, 0.25], ["N", 0.5, 0.3333, 0.25], ["N", 0.6667, 0.6667, 0.25], ["N", 0.8333, 1.0, 0.25], ["N", 0.6667, 0.1667, 0.25], ["N", 0.8333, 0.5, 0.25], ["N", 0.0, 0.8333, 0.25], ["N", 1.0, 0.3333, 0.25], ["H", 0.3333, 1.0, 0.2731], ["H", 0.1667, 0.1667, 0.2731], ["H", 0.3333, 0.5, 0.2731], ["H", 0.5, 0.8333, 0.2731], ["H", 0.6667, 0.6667, 0.2731], ["H", 0.6667, 0.1667, 0.2731], ["H", 0.8333, 0.5, 0.2731], ["H", 0.0, 0.8333, 0.2731], ["H", 1.0, 0.3333, 0.2731], ["O", 0.963, 0.8094, 0.8522], ["Hf", 0.5979, 0.1128, 0.9183], ["Hf", 0.0364, 0.3516, 0.7082], ["Hf", 0.4986, 0.3609, 0.9339], ["Hf", 0.1566, 0.9915, 0.7049], ["O", 0.0348, 0.3353, 0.7876], ["O", 0.76, 0.8172, 0.8977], ["O", 0.5861, 0.1656, 0.7451], ["O", 0.4963, 0.6312, 0.7287], ["O", 0.554, 0.8207, 0.7919], ["O", 0.1615, 0.3661, 0.9574], ["O", 0.9522, 0.0527, 0.8363], ["O", 0.7808, 0.572, 0.7381], ["O", 0.7901, 0.2982, 0.9173], ["O", 0.8736, 0.1498, 0.9591], ["Hf", 0.3358, 0.5846, 0.7524], ["O", 0.5275, 0.4024, 0.7257], ["O", 0.9521, 0.1798, 0.7341], ["Hf", 0.1134, 0.7825, 0.8737], ["O", 0.5036, 0.9892, 0.8808], ["O", 0.6038, 0.1296, 0.8076], ["O", 0.1717, 0.0445, 0.8946], ["O", 0.5612, 0.3746, 0.7933], ["Hf", 0.209, 0.007, 0.9365], ["Hf", 0.6432, 0.6218, 0.7063], ["O", 0.3016, 0.1633, 0.6772], ["O", 0.3854, 0.9041, 0.795], ["O", 0.2475, 0.6279, 0.7931], ["O", 0.6458, 0.2919, 0.6753], ["Hf", 0.3226, 0.5241, 0.9312], ["Hf", 0.337, 0.3333, 0.7045], ["O", 0.6496, 0.7263, 0.8455], ["O", 0.4627, 0.4975, 0.9587], ["Be", 0.9658, 0.1779, 0.7715], ["O", 0.9726, 0.4747, 0.9573], ["O", 0.0709, 0.5253, 0.7394], ["Hf", 0.5536, 0.5414, 0.8128], ["O", 0.4177, 0.6577, 0.8957], ["Hf", 0.8364, 0.9656, 0.9312], ["O", 0.0094, 0.9706, 0.7387], ["Hf", 0.6829, 0.3275, 0.8265], ["O", 0.2385, 0.1996, 0.8354], ["Hf", 0.4475, 0.0038, 0.838], ["O", 0.4517, 0.1805, 0.9101], ["O", 0.8523, 0.6553, 0.96], ["Hf", 0.8968, 0.7693, 0.7599], ["Hf", 0.3339, 0.2074, 0.8748], ["O", 0.5175, 0.0027, 0.6769], ["Hf", 0.6775, 0.1729, 0.7028], ["O", 0.374, 0.4689, 0.7833], ["Hf", 0.8307, 0.5121, 0.9325], ["O", 0.6968, 0.8164, 0.6791], ["O", 0.3716, 0.4926, 0.8392], ["Hf", 0.7765, 0.6684, 0.8739], ["O", 0.4873, 0.4932, 0.6754], ["O", 0.7006, 0.684, 0.7879], ["O", 0.1928, 0.8485, 0.9635], ["O", 0.3521, 0.7745, 0.7409], ["Be", 0.3964, 0.7666, 0.8069], ["O", 0.7096, 0.994, 0.8472], ["O", 0.1525, 0.4674, 0.9044], ["O", 0.1296, 0.6363, 0.8542], ["Hf", 0.6504, 0.3685, 0.7542], ["Hf", 0.0248, 0.5112, 0.7834], ["O", 0.7141, 0.8437, 0.9613], ["Hf", 0.7545, 0.8876, 0.8122], ["O", 0.7675, 0.7968, 0.7316], ["O", 0.0073, 0.4901, 0.6777], ["O", 0.8201, 0.6267, 0.6788], ["O", 0.159, 0.3224, 0.6772], ["Hf", 0.9284, 0.5727, 0.708], ["O", 0.662, 0.502, 0.9083], ["Hf", 0.6057, 0.009, 0.7704], ["O", 0.4124, 0.78, 0.8435], ["Hf", 0.0931, 0.9951, 0.8219], ["O", 0.9466, 0.1632, 0.9006], ["O", 0.0972, 0.1563, 0.7844], ["O", 0.1948, 0.8556, 0.6759], ["O", 0.505, 0.0279, 0.9565], ["Hf", 0.2572, 0.5619, 0.8626], ["Be", 0.2544, 0.7799, 0.9424], ["O", 0.3104, 0.6798, 0.9554], ["O", 0.0284, 0.9928, 0.9544], ["O", 0.3032, 0.9643, 0.7277], ["Hf", 0.9075, 0.1849, 0.8573], ["O", 0.0333, 0.7016, 0.7829], ["Hf", 0.356, 0.8466, 0.6982], ["O", 0.0447, 0.7663, 0.7269], ["O", 0.3246, 0.6815, 0.6768], ["O", 0.6818, 0.5052, 0.8436], ["O", 0.3332, 0.1823, 0.96], ["O", 0.4909, 0.2048, 0.8499], ["Hf", 0.8418, 0.9799, 0.7108], ["O", 0.8138, 0.4134, 0.7886], ["O", 0.2319, 0.8377, 0.9117], ["O", 0.9243, 0.8848, 0.7963], ["Hf", 0.982, 0.3185, 0.9312], ["O", 0.8205, 0.3638, 0.7227], ["O", 0.1021, 0.3595, 0.8468], ["Hf", 0.2041, 0.3371, 0.8098], ["O", 0.9311, 0.6461, 0.8973], ["O", 0.2417, 0.1696, 0.7321], ["Be", 0.1434, 0.0862, 0.7599], ["O", 0.3563, 0.3634, 0.9036], ["O", 0.8447, 0.1688, 0.6803], ["Hf", 0.2265, 0.8427, 0.765], ["O", 0.815, 0.2977, 0.8503], ["O", 0.1904, 0.9916, 0.7814], ["O", 0.2259, 0.4128, 0.7283], ["O", 0.9943, 0.9918, 0.6793], ["O", 0.6526, 0.3605, 0.9594], ["O", 0.8003, 0.057, 0.7833], ["Hf", 0.5851, 0.8446, 0.8771], ["O", 0.6682, 0.9959, 0.7268], ["O", 0.2432, 0.9504, 0.8446], ["O", 0.6735, 0.9808, 0.9137]]}, "definitions": "The barrier for holes is the channel's valence edge less the insulator's, and that for electrons is the insulator's conduction edge less the channel's. By our own rule, the glass's valence edge passes over one filled level for every 20 anions, which in oxides usually puts it 0.2 to 0.7 eV under the highest, and with nitrogen can put it further. Its conduction edge passes over up to as many empty levels that are spread over fewer than ten atoms.", "run_times": ["r²SCAN and HSE06 on the channel's crystal (4 atoms): 11 s on 16 vCPUs (Intel Xeon).", "melt, quench and vibrations of the glass with PET-MAD, 6 runs (104 atoms): 2,281 to 2,843 s each on 4 vCPUs (AMD EPYC).", "r²SCAN relaxation of the glass in the DFT code, 6 runs (104 atoms): 133 to 531 s each on 16 vCPUs (AMD EPYC).", "levels of the glass in the DFT code, once with HSE06 and twice with dielectric-dependent PBE0, 6 runs (104 atoms): 481 to 760 s each on 16 vCPUs (AMD EPYC).", "melt and quench of the insulator on the channel with PET-MAD, 10 runs (284 atoms): 1,080 to 3,690 s each on 16 vCPUs (AMD EPYC).", "r²SCAN relaxation of the stack in the DFT code, 10 runs (374 atoms): 522 to 1,413 s each on 16 vCPUs (AMD EPYC, Intel Xeon)."]}